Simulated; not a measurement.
{"material": "amorphous Ge₃₀Se₃₆Te₃₄", "family": "selector and phase-change alloys", "design": {"base": "Ge", "second": "Te", "second_percent": 34, "third": "Se", "third_percent": 36, "fourth": null, "fourth_percent": 0}, "nominal_atomic_percent": {"Ge": 30.0, "Se": 36.0, "Te": 34.0}, "method": "One cell of this glass, which learned potentials quenched from the melt and DFT then relaxed. One cell's values scatter about the glass's. The melts were cooled under a load, which was chosen to bring six trial glasses near their measured densities. So fast a quench leaves more disorder than a real glass has, and the composition may really crystallise or unmix. VASP then calculated the cells in r²SCAN+rVV10 at one k-point, without spin. A learned potential proposes how the ions follow a strain or a field, and directions in which it slides are pinned. That can leave one cell's modulus a fifth too high. The moduli are Voigt's averages, an upper bound. Neighbours are counted within 0.4 Å of the sum of their covalent radii but not across four-membered rings, and their means are over the atoms. The mean bond length averages each kind of bond's median. The formation energy is from the elements' crystals and molecules, with no correction. The electrons' responses are plain r²SCAN's. The spectrum is of independent electrons on a finer mesh, with the empty bands raised by HSE06's shift. Tauc's line is fitted where α is 100,000 to 400,000 per cm. The index is at 1550 nm, from that spectrum alone. The index leaves out the defects' absorption, below the Tauc gap or under 0.25 eV in r²SCAN. A nearly gapless cell's index can be a fifth from the others'.", "check_against_measurements": {"summary": "Against measurements on chalcogenide films and glasses, this method's mean error, and its root-mean-square error in a change, were: density 3% low and 4% (32 cases, and 1 with no value); Young's modulus 14% low and 20% (32 cases); index 7% high and 11% (18 cases); dielectric constant κ 4% high and 24% (8 cases, and 2 with no value); Tauc gap 22% low and 29% (27 cases). Over amorphous materials of all sorts, they were 1% high and 2% for 50 bond lengths, and 1% high and 13% for 53 coordination numbers. Between like materials the Tauc gap did no better than predicting no change. There were too few cases to judge dielectric constant κ. No formation energy or thermal conductivity was compared.", "properties": {"density": {"bar": "met", "least_change_taken_as_resolved": "10%"}, "Young's modulus": {"bar": "missed, with an error in a change of 20%, against a bar of 13% and 44% for predicting no change", "least_change_taken_as_resolved": "22%"}, "refractive index": {"bar": "missed, with an error in a change of 11%, against a bar of 3.5% and 22% for predicting no change", "least_change_taken_as_resolved": "13%"}, "mean bond length": {"bar": "missed, with an error in a change of 2.7% among films, against a bar of 2% and 22% for predicting no change", "least_change_taken_as_resolved": "4%"}, "mean coordination number": {"bar": "missed, with an error in a change of 13% (15% among films), against a bar of 10% and 69% for predicting no change", "least_change_taken_as_resolved": "17%"}}, "failed": {"Tauc gap, between like materials": "an error in a change of 29%, against a bar of 9% and 24% for predicting no change"}}, "atoms_in_the_cell": {"Ge": 30, "Se": 36, "Te": 34}, "density_g_per_cm3": 4.683, "youngs_modulus_gpa": 14.052, "mean_coordination": 2.62, "mean_bond_length_angstrom": 2.509, "formation_energy_ev_per_atom": -0.076, "bulk_modulus_gpa": 12.508, "shear_modulus_gpa": 5.352, "failures": [], "structure_from_the_learned_potential": {"cubic_cell_side_angstrom": 14.819, "positions_angstrom": {"Ge": [[10.133, 12.393, 9.171], [5.566, 12.75, 1.259], [14.746, 2.33, 3.581], [3.198, 9.822, 5.255], [3.085, 2.727, 11.418], [2.85, 4.032, 5.54], [11.371, 5.003, 10.266], [8.634, 6.961, 14.549], [9.013, 4.354, 4.19], [2.561, 6.481, 13.051], [12.781, 12.103, 5.093], [11.845, 8.574, 10.258], [7.101, 1.195, 1.404], [7.104, 10.103, 1.814], [3.954, 11.85, 10.838], [13.908, 7.817, 14.705], [1.708, 7.059, 3.82], [7.913, 0.527, 8.516], [3.01, 7.103, 7.479], [8.941, 4.35, 1.663], [4.947, 8.283, 10.742], [8.493, 7.115, 10.285], [5.732, 2.608, 3.945], [9.457, 8.24, 4.211], [0.121, 3.32, 12.331], [13.2, 2.605, 10.695], [0.867, 4.531, 0.872], [11.33, 1.252, 4.332], [5.668, 1.84, 10.113], [11.843, 9.369, 6.653]], "Se": [[4.671, 8.256, 6.266], [7.35, 12.27, 2.782], [6.686, 14.326, 14.625], [12.643, 7.719, 8.16], [3.399, 1.511, 9.426], [12.585, 11.447, 7.498], [3.009, 5.015, 0.03], [1.258, 8.325, 13.659], [6.989, 2.727, 8.37], [5.803, 10.392, 11.376], [2.548, 9.106, 3.048], [3.823, 1.906, 5.168], [6.395, 7.236, 9.153], [5.161, 10.533, 0.502], [12.153, 6.73, 11.709], [5.286, 2.769, 1.586], [13.11, 4.134, 8.878], [13.873, 4.338, 14.161], [10.38, 6.15, 4.904], [3.626, 4.816, 7.668], [1.669, 1.637, 12.97], [1.549, 2.522, 1.897], [1.877, 10.985, 11.507], [3.468, 5.482, 3.742], [8.186, 6.044, 12.356], [4.659, 11.599, 4.847], [12.941, 9.226, 4.52], [9.56, 5.538, 8.863], [9.505, 9.416, 6.313], [7.824, 11.887, 8.264], [7.29, 0.8, 3.76], [5.304, 3.171, 12.053], [4.859, 6.936, 12.72], [6.877, 14.702, 10.614], [11.087, 3.106, 11.678], [9.544, 9.252, 10.248]], "Te": [[13.315, 14.238, 12.573], [9.035, 9.584, 0.108], [2.208, 12.267, 13.9], [9.791, 2.555, 5.928], [6.762, 5.485, 0.801], [14.656, 14.573, 3.858], [4.212, 13.744, 12.56], [13.25, 10.601, 11.034], [4.351, 12.361, 8.328], [14.212, 10.404, 0.631], [11.135, 9.341, 2.51], [2.673, 13.202, 4.416], [14.463, 6.345, 2.362], [12.966, 0.137, 6.071], [10.783, 5.825, 0.657], [6.619, 4.795, 5.041], [6.926, 8.28, 3.635], [0.317, 3.624, 5.788], [7.264, 13.7, 6.604], [10.473, 0.245, 8.759], [3.28, 13.939, 1.645], [1.814, 12.982, 7.513], [13.892, 0.229, 9.983], [1.693, 4.989, 10.949], [10.119, 12.36, 4.78], [10.464, 14.192, 2.785], [2.548, 8.418, 9.716], [10.595, 14.523, 12.804], [0.683, 7.287, 6.223], [9.263, 2.14, 0.403], [1.034, 10.346, 6.688], [12.146, 10.714, 13.572], [12.4, 2.998, 2.736], [9.484, 12.225, 11.909]]}}, "structure_relaxed_by_dft": {"cubic_cell_side_angstrom": 14.916, "positions_angstrom": {"Ge": [[10.047, 12.395, 9.14], [5.664, 12.963, 1.358], [0.011, 2.3, 3.788], [3.222, 9.866, 5.275], [3.027, 2.699, 11.341], [2.969, 4.027, 5.668], [11.369, 5.034, 10.394], [8.753, 7.094, 14.678], [9.159, 4.477, 4.251], [2.505, 6.364, 13.073], [13.039, 11.897, 4.905], [11.844, 8.585, 10.233], [7.269, 1.248, 1.499], [7.111, 10.268, 1.904], [3.906, 11.868, 10.958], [14.052, 7.841, 14.699], [1.756, 7.016, 3.868], [7.873, 0.443, 8.439], [3.058, 7.155, 7.515], [9.084, 4.436, 1.713], [4.9, 8.25, 10.815], [8.492, 7.175, 10.361], [5.923, 2.699, 4.069], [9.515, 8.381, 4.226], [0.045, 3.173, 12.435], [13.213, 2.587, 10.766], [0.85, 4.476, 0.89], [11.455, 1.312, 4.458], [5.604, 1.81, 9.976], [11.884, 9.454, 6.692]], "Se": [[4.71, 8.314, 6.302], [7.518, 12.426, 2.801], [6.708, 14.544, 14.773], [12.627, 7.707, 8.153], [3.304, 1.477, 9.347], [12.811, 11.498, 7.403], [2.972, 4.908, 14.885], [1.285, 8.278, 13.622], [6.924, 2.643, 8.207], [5.68, 10.333, 11.604], [2.596, 9.058, 3.078], [4.021, 1.943, 5.27], [6.404, 7.281, 9.217], [5.186, 10.744, 0.584], [12.086, 6.812, 11.804], [5.495, 2.881, 1.702], [13.139, 4.21, 9.018], [13.934, 4.206, 14.299], [10.538, 6.31, 4.868], [3.8, 4.903, 7.747], [1.711, 1.549, 12.949], [1.589, 2.55, 2.044], [1.773, 11.304, 11.72], [3.516, 5.44, 3.811], [8.078, 6.262, 12.51], [4.718, 11.627, 4.847], [12.939, 9.227, 4.545], [9.512, 5.488, 9.021], [9.533, 9.564, 6.322], [7.595, 11.952, 8.43], [7.522, 0.926, 3.875], [5.257, 3.208, 11.879], [4.8, 6.774, 12.711], [6.81, 14.794, 10.563], [11.11, 3.107, 11.784], [9.559, 9.286, 10.149]], "Te": [[13.383, 14.447, 12.683], [9.109, 9.747, 0.219], [2.389, 12.516, 14.11], [9.904, 2.676, 6.021], [6.897, 5.562, 0.819], [14.771, 14.633, 4.034], [4.38, 13.84, 12.56], [13.275, 10.607, 10.962], [4.368, 12.374, 8.469], [14.262, 10.441, 0.369], [11.087, 9.462, 2.393], [2.814, 13.342, 4.562], [14.619, 6.377, 2.328], [13.077, 0.212, 6.196], [10.914, 5.921, 0.624], [6.766, 4.932, 5.128], [6.977, 8.372, 3.661], [0.506, 3.452, 6.086], [7.21, 13.665, 6.597], [10.401, 0.217, 8.846], [3.436, 14.205, 1.751], [1.83, 13.03, 7.516], [13.869, 0.203, 10.044], [1.517, 4.896, 10.988], [10.389, 12.494, 4.796], [10.629, 14.374, 2.834], [2.53, 8.429, 9.745], [10.642, 14.68, 12.869], [0.73, 7.279, 6.274], [9.432, 2.215, 0.473], [1.049, 10.406, 6.693], [12.129, 10.821, 13.455], [12.611, 3.132, 3.0], [9.529, 12.373, 11.925]]}}, "run_times": ["melt and quench on a learned NEP in LAMMPS, and an anneal on PET-MAD-S 1.6, 6 runs (100 atoms): 626 to 1,385 s each on 4 vCPUs (AMD EPYC, Intel Xeon).", "r²SCAN+rVV10 relaxation in VASP, 6 runs (100 atoms): 542 to 1,729 s each on 16 vCPUs (AMD EPYC, Intel Xeon).", "r²SCAN response to a field in VASP, 3 runs (100 atoms): 1,876 to 3,770 s each on 16 vCPUs (AMD EPYC, Intel Xeon).", "r²SCAN+rVV10 force constants in VASP, 3 runs (100 atoms): 477 to 847 s each on 16 vCPUs (AMD EPYC, Intel Xeon).", "r²SCAN+rVV10 elastic constants in VASP, 6 runs (100 atoms): 662 to 1,584 s each on 16 vCPUs (AMD EPYC, Intel Xeon).", "HSE06 levels in VASP, 4 runs (100 atoms): 168 to 260 s each on 16 vCPUs (Intel Xeon).", "r²SCAN optical spectrum in VASP, 4 runs (100 atoms): 506 to 596 s each on 16 vCPUs (AMD EPYC, Intel Xeon).", "r²SCAN response to a field in VASP, with no result: 194 s on 16 vCPUs (AMD EPYC)."]}